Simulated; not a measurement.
{"formula": "NaIn2I3", "space_group": "Immm", "property": "band gap", "method": {"name": "HSE06, without phonons or spin–orbit coupling, but for the values that name the coupling", "program": "dft", "known_error": "In our tests on 31 oxides and halides of Zn, Cd, Ga, In, Ge, Sn or Sb, HSE06's gap was nearly always narrower than the measured one, by 0.55 eV on average."}, "notes": ["HSE06's band edges were sought on its k-mesh, at points where the ground state's bands lie at or near their edges, and where its own levels pointed to a narrower gap. So a place that symmetry doesn't fix is usually taken from those bands, and is only rough.", "The change that spin–orbit coupling makes to the gap is from HSE06 made self-consistent with it.", "Coordinates of k are in the reciprocal axes of the conventional cell."], "values": {"band_gap_eV": 1.99, "gap_type": "indirect", "valence_top_at": "near k = (0, 0.55, 0)", "conduction_bottom_at": "zone-boundary point k = (0.5, 0.5, 0)", "least_direct_gap_eV": 2.39, "least_direct_gap_at": "near k = (0, 0.55, 0)", "band_gap_with_spin_orbit_eV": 1.93, "least_direct_gap_with_spin_orbit_eV": 2.3}, "structure": {"cell": {"a": 4.64, "b": 6.767, "c": 14.647}, "sites": [["Na", "2a", 0, 0, 0], ["In", "4i", 0, 0, 0.3313], ["I", "2d", 0.5, 0, 0.5], ["I", "4j", 0.5, 0, 0.1493]], "relaxed_in": "r²SCAN+rVV10", "starting_structure": "a calculated one from the Alexandria database"}, "ground_state": {"method": "r²SCAN+rVV10", "program": "dft", "energy_above_hull_meV_per_atom": 52, "band_gap_eV": 1.65, "band_gap_with_spin_orbit_eV": 1.59, "magnetic_order": "none"}, "run_times": {"this_property": ["HSE06 single point with band energies, 2 runs (6 atoms): 12 s (16 k-points, bands at 1 k-point) and 25 s (48 k-points, bands at 5 k-points) on 16 vCPUs (Intel Xeon).", "HSE06+SOC single point with band energies (6 atoms, 16 k-points, bands at 1 k-point): 16 s on 16 vCPUs (AMD EPYC).", "Together these used 14 vCPU-minutes."]}}